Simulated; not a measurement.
{"formula": "HgSO4", "space_group": "Pmn2_1", "property": "the cohesive energy, and the share of it that comes from correlation", "method": {"name": "AFQMC on cohesion, starting from the crystal as relaxed in r²SCAN", "program": "Our DFT code; VASP 6.6.1", "as_run": ["Our DFT code calculated the energy by auxiliary-field quantum Monte Carlo (AFQMC) for the structure that r²SCAN relaxed, in a supercell of 12 atoms at one k-point, with a basis made from PBEsol's orbitals. VASP carried it to the infinite crystal by the random-phase approximation (RPA) on Hartree–Fock orbitals."], "by_quantity": ["cohesive energy: AFQMC"], "in_general": "Auxiliary-field quantum Monte Carlo (AFQMC), without a constraint, in a supercell of up to 168 electrons, carried to the infinite crystal by Hartree–Fock and the random-phase approximation (RPA). It leaves out vibrations and spin–orbit coupling. Our DFT code does the random walk, with harder atomic datasets than a ground state's, at their own cutoff. VASP gives Hartree–Fock and the RPA. Our own scripts choose the supercells, extrapolate in the basis and the k-mesh, and add the parts.", "caveats": ["The error is judged from tests against measurements, the walk's noise and the supercell's shape."]}, "notes": ["Our DFT code calculated the energy by auxiliary-field quantum Monte Carlo (AFQMC) for the structure that r²SCAN relaxed, in a supercell of 12 atoms at one k-point, with a basis made from PBEsol's orbitals. VASP carried it to the infinite crystal by the random-phase approximation (RPA) on Hartree–Fock orbitals."], "caution": "Some of these results are doubtful; see the notes after them.", "values": {"cohesive_energy_by_AFQMC_in_eV_per_atom": 3.56, "correction_by_AFQMC_to_the_cohesive_energy_in_eV_per_atom": -0.04, "share_of_the_cohesive_energy_that_comes_from_correlation_in_%": 54}, "structure": {"cell": {"a": 6.627, "b": 4.797, "c": 4.849}, "sites": [["Hg", "2a", 0, 0.1758, 0], ["S", "2a", 0, 0.6768, 0.4889], ["O", "2a", 0, 0.3734, 0.4345], ["O", "2a", 0, 0.7145, 0.7909], ["O", "4b", 0.1775, 0.8139, 0.3566]], "relaxed_in": "r²SCAN", "starting_structure": "a measured one from the Crystallography Open Database"}, "notes_on_the_results": {"notes": ["Cohesive energy by AFQMC: 3.56 ± 0.10 eV per atom, from free atoms that are calculated in the same way, without zero-point motion.", "r²SCAN itself gives 3.60 eV per atom, so the correction by AFQMC is −0.04 ± 0.10.", "That correction is no more than its error, so it doesn't settle whether the two methods disagree.", "On the same structure, Hartree–Fock gives 1.63 eV per atom, and with the RPA's correlation on its orbitals it gives 3.10. The walk adds 0.46 to that, since at a complete basis the RPA overstates the free atoms' correlation more than the crystal's. So correlation gives 54 ± 1% of the cohesive energy.", "The error is judged from tests against measurements, the walk's noise and the supercell's shape. Much of it cancels between two forms of one formula, whose corrections have differed by about 0.02 eV per atom in our runs. The walk had 273 orbitals, and was carried to a complete basis by walking with more for each electron in the same cell. The last part of that way is by a rule that we fitted on smaller crystals and free atoms. It adds 0.54 eV per atom to the walk's correction of the crystal's energy by the RPA, which the free atoms' calculated part largely cancels."], "on_the_method": {"uncertainty_of_the_calculation": {"cohesive energy": "0.1 eV per atom"}}}, "run_times": {"this_calculation": ["Our DFT code, PBEsol ground state (12 atoms, 18 k-points): 6 s on 4 vCPUs (Intel Xeon).", "Our DFT code, free-projection AFQMC energy with its PBEsol orbitals (12 atoms, 1 k-point, 84 correlated electrons, 273 orbitals, statistical error of 0.9 meV per atom): 21 min on 32 vCPUs (AMD EPYC).", "Our DFT code, free-projection AFQMC energy with its PBEsol orbitals (12 atoms, 1 k-point, 84 correlated electrons, 504 orbitals, statistical error of 0.9 meV per atom): 47 min on 60 vCPUs (AMD EPYC)."]}}